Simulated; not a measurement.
{"formula": "Ta3V3Sn2", "space_group": "R32", "property": "Mössbauer parameters", "of": {"nucleus": "119Sn"}, "method": {"name": "r²SCAN", "program": "dft", "known_error": "In our tests its isomer shifts missed 27 measured ones by 0.12 mm/s on average, and its splittings were typically a quarter off, and too large for tin(II)."}, "notes": ["The parameters are for atoms at rest. Velocities are for the γ ray of 23.87 keV. The splitting has the sign of eQVzz, for the excited level's tabulated quadrupole moment Q of −132 mb (Stone, IAEA, INDC(NDS)-0833, 2021).", "The hyperfine field rests on the calculated magnetic order, leaves out its orbital and dipolar parts, and isn't given as a value. At Sb in Pd₂MnSb it was 15% too large (Phys. Rev. C 13, OSTI 7362589).", "The isomer shift is against CaSnO₃ or SnO₂, from the density at the nucleus by a straight line that is fitted to the measured shifts of 27 sites. How well it ranks similar crystals hasn't been tested.", "Spin–orbit coupling is left out, which can move the gradients at and beside Ta and Sn. In our tests it moved some heavy elements' by next to nothing, and Bi's in Bi₂Se₃ by over half.", "The gradients are those of the magnetic state, whose order, uneven filling of the orbitals or slight distortion can give a site a gradient or an asymmetry that the structure's symmetry forbids.", "The remaining notes are on the crystal's structure and ground state.", "r²SCAN can give a metal moments that are too large, or that the real one lacks, and can choose the wrong order."], "caution": "The crystal's structure or ground state is in some doubt; see the notes after the results.", "structure": {"cell": {"a": 7.33, "c": 8.764}, "sites": [["Ta", "9d", 0.244, 0, 0], ["V", "9e", 0.7345, 0, 0.5], ["Sn", "6c", 0, 0, 0.2641]], "relaxed_in": "r²SCAN", "starting_structure": "a calculated one from the Open Quantum Materials Database"}, "values": {"sites": {"Sn": {"isomer_shift_mm_per_s": 1.35, "quadrupole_splitting_mm_per_s": -0.09, "Vzz_1e21_V_per_m2": 1.06, "asymmetry": 0.31, "Vzz_axis": "at 56° to its shortest bond (to V)", "contact_hyperfine_field_T": null}}}, "ground_state": {"method": "r²SCAN", "program": "dft", "energy_above_hull_meV_per_atom": 49, "magnetic_order": "antiferromagnetic", "kind_of_order_is_decided_in_this_method": false}, "notes_on_the_results": {"notes": ["At Sn the calculation gives a contact hyperfine field of size 3.0 T.", "By Löwdin's projections, Sn's valence shell holds 1.27 s and 3.24 p electrons, of which the p orbital along the axis of Vzz holds 1.07 electrons, and the two across it 1.09 each on average. These counts move charge from anions to cations, so they compare only between sites with like neighbours, and to about 0.03 electron. In our tests an imbalance of under 0.2 electron followed the gradient poorly. In a few test crystals an s electron was worth about +3.6 mm/s of shift, and a p electron −0.4.", "The remaining notes are on the crystal's structure and ground state.", "The magnetic order is undecided, since the lowest states are too close to rank with confidence.", "In its magnetic order, a distortion strains the crystal by up to 0.3%, which is averaged out in the structure that is given."]}, "run_times": {"this_property": ["r²SCAN single point with electric field gradients, 2 runs (16 atoms, spin-polarised): 5.1 min (384 k-points) and 7.5 min (784 k-points) on 16 vCPUs (AMD EPYC).", "r²SCAN single point (16 atoms, 432 k-points, spin-polarised): 4.7 min on 16 vCPUs (AMD EPYC).", "Together these used 4.6 vCPU-hours."]}}